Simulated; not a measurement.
{"formula": "GaAs", "space_group": "P6_3mc", "property": "Seebeck coefficient against doping and temperature", "of": {"carriers": "holes"}, "method": {"name": "Boltzmann equation at a constant relaxation time, on HSE06's bands with spin–orbit coupling, as our own script fitted them to its levels and r²SCAN's", "program": "The DFT code and BoltzTraP2 26.3.1", "known_error": "In our tests on 16 doped crystals with gaps under 1 eV in r²SCAN, it missed 66 measured coefficients by 20 μV/K in the median, and nine in ten by under 70."}, "notes": ["BoltzTraP2 interpolated the bands from 135 k-points that symmetry leaves distinct, and misses further points near the edges by about 2 meV.", "Each mass is that of one parabolic band with as many holes and the same conductivity or Seebeck coefficient.", "The values without an axis are for grains of all orientations side by side.", "While one sign of carrier conducts, the coefficient depends on how the relaxation time changes with energy, and not on its length. The second set of values has scattering in proportion to the density of states, which in doped crystals missed measurements by more, nearly always falling short, and sometimes had the wrong sign.", "Doping only moves the Fermi level in the static crystal's bands, which is crude at 10²¹ per cm³. Phonon drag and polarons are left out, and whether the crystal can be so doped or so heated isn't calculated."], "caution": "Some of these results are doubtful; see the notes after them.", "structure": {"cell": {"a": 3.994, "c": 6.587}, "sites": [["Ga", "2b", "1/3", "2/3", 0], ["As", "2b", "1/3", "2/3", 0.3739]], "relaxed_in": "r²SCAN", "starting_structure": "a calculated one from the Open Quantum Materials Database"}, "values": {"net_doping_per_cm3": [1e+18, 1e+19, 1e+20, 1e+21], "seebeck_coefficient_microvolt_per_K": {"300 K": [357, 189, 89, 31], "600 K": [503, 313, 155, 60], "900 K": [581, 386, 208, 88]}, "seebeck_coefficient_with_scattering_by_density_of_states_microvolt_per_K": {"300 K": [258, 92, 47, 10], "600 K": [391, 205, 86, 23], "900 K": [471, 281, 126, 37]}, "seebeck_coefficient_by_axis_microvolt_per_K": {"a": {"300 K": [346, 178, 86, 29], "600 K": [493, 304, 152, 58], "900 K": [574, 379, 204, 85]}, "c": {"300 K": [416, 238, 97, 34], "600 K": [539, 344, 165, 66], "900 K": [603, 406, 220, 96]}}, "conductivity_over_relaxation_time_1e18_per_ohm_m_s": {"300 K": [0.072, 0.62, 4.8, 40], "600 K": [0.054, 0.52, 4.7, 40], "900 K": [0.049, 0.48, 4.6, 40]}, "conductivity_over_relaxation_time_by_axis_1e18_per_ohm_m_s": {"a": {"300 K": [0.092, 0.76, 5.2, 42], "600 K": [0.062, 0.6, 5.1, 42], "900 K": [0.054, 0.53, 5.0, 42]}, "c": {"300 K": [0.034, 0.34, 3.9, 37], "600 K": [0.037, 0.37, 3.9, 37], "900 K": [0.038, 0.38, 3.8, 38]}}, "undoped_seebeck_coefficient_microvolt_per_K": {"600 K": -757, "900 K": -527}, "undoped_seebeck_coefficient_with_scattering_by_density_of_states_microvolt_per_K": {"600 K": -995, "900 K": -662}, "undoped_seebeck_coefficient_by_axis_microvolt_per_K": {"a": {"600 K": -756, "900 K": -529}, "c": {"600 K": -760, "900 K": -521}}, "undoped_conductivity_over_relaxation_time_1e18_per_ohm_m_s": {"600 K": 1.6e-05, "900 K": 0.0019}, "undoped_conductivity_over_relaxation_time_by_axis_1e18_per_ohm_m_s": {"a": {"600 K": 1.8e-05, "900 K": 0.0022}, "c": {"600 K": 1.2e-05, "900 K": 0.0014}}, "undoped_carriers_of_each_sign_per_cm3": {"600 K": 53000000000000.0, "900 K": 8100000000000000.0}, "fermi_level_below_the_valence_band_top_eV": {"300 K": [-0.04, 0.03, 0.15, 0.48], "600 K": [-0.16, -0.03, 0.13, 0.47], "900 K": [-0.3, -0.12, 0.09, 0.46]}, "conductivity_mass_in_electron_masses": {"300 K": [0.39, 0.45, 0.59, 0.7], "600 K": [0.52, 0.54, 0.6, 0.7], "900 K": [0.58, 0.59, 0.62, 0.7]}, "seebeck_mass_in_electron_masses": {"300 K": [0.35, 0.4, 0.68, 1.0], "600 K": [0.54, 0.57, 0.69, 1.0], "900 K": [0.66, 0.67, 0.74, 1.0]}, "highest_power_factor_over_relaxation_time_1e10_W_per_m_K2_s": {"300 K": 3.8, "600 K": 15, "900 K": 31}, "doping_at_that_power_factor_per_cm3": {"300 K": 1e+20, "600 K": 1e+21, "900 K": 1e+21}, "seebeck_coefficient_at_that_power_factor_microvolt_per_K": {"300 K": 85, "600 K": 60, "900 K": 88}, "with_a_coefficient_of_at_least_100_microvolt_per_K": {"highest_power_factor_over_relaxation_time_1e10_W_per_m_K2_s": {"300 K": 3.7, "600 K": 12, "900 K": 29}, "doping_at_that_power_factor_per_cm3": {"300 K": 8e+19, "600 K": 3e+20, "900 K": 7e+20}, "seebeck_coefficient_at_that_power_factor_microvolt_per_K": {"300 K": 100, "600 K": 101, "900 K": 101}}, "gap_of_these_bands_eV": 1.23}, "ground_state": {"method": "r²SCAN", "program": "dft", "energy_above_hull_meV_per_atom": 11, "magnetic_order": "none"}, "notes_on_the_results": {"notes": ["The bands are r²SCAN's, corrected by a fit to HSE06's own levels at 52 k-points. Near the edges the fit misses a point that is left out of it by about 6 meV, on average.", "The bands have a gap of 1.23 eV, against a gap of 0.86 eV in r²SCAN with spin–orbit coupling.", "Within 0.3 eV of their top, the valence bands have maxima at Γ (one valley) and at Γ (one valley, 0.10 eV lower).", "The undoped values hang on the gap, and the coefficient above all on the assumption that electrons and holes have the same relaxation time. At 600 and 900 K they hold only for a perfect crystal, since a real one's defects can outnumber so few carriers. At 600 K the coefficient can be tens of μV/K off, since the sums count no state over 18 kT from the Fermi level. At 300 K the gap is too wide for the sums to give them.", "The highest power factor is sought among the dopings of 10¹⁷ to 10²¹ per cm³ that give the coefficient the carriers' own sign, and leave the Fermi level within 0.5 eV of the gap. At 600 and 900 K it is still rising at one of those limits. At 300, 600 and 900 K its coefficient is under 100 μV/K in size, so the carriers' own conduction of heat would leave a poor thermoelectric.", "The remaining notes are on the crystal's structure and ground state.", "The crystal lies 11 meV per atom above another structure of this formula, a measured one (COD 9008845) in space group F-43m.", "At its size, the gap in r²SCAN is typically 20 to 40% too narrow, by our tests, and can be under half the real one."]}, "run_times": {"this_property": ["r²SCAN+SOC single point with band energies, 6 runs (4 atoms, 320 k-points): from 13 s (bands at 18 k-points) to 28 s (bands at 75 k-points) on 4 vCPUs, summing to 1.8 min.", "Gaussian-process model of a hybrid's correction to the bands, 3 runs: 1 to 2 s each on 4 vCPUs (AMD EPYC), summing to 4 s.", "HSE06+SOC single point with band energies, 2 runs (4 atoms, 108 k-points, light settings): 66 s (bands at 15 k-points) and 73 s (bands at 19 k-points) on 16 vCPUs (AMD EPYC).", "BoltzTraP2, band interpolation and Boltzmann transport (4 atoms, 12 bands, 135 irreducible k-points): 27 s on 4 vCPUs (AMD EPYC).", "BoltzTraP2, band interpolation and search for valleys (4 atoms, 12 bands, 135 irreducible k-points): 23 s on 4 vCPUs (AMD EPYC).", "Together these used 48 vCPU-minutes."]}}